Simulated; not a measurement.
{"formula": "KSnMoF6", "space_group": "P3", "property": "refractive index and optical absorption", "method": {"name": "r²SCAN+U by independent particles, moved to HSE06's gap, without excitons, local fields, phonons or spin–orbit coupling", "program": "dft", "known_error": "We have no test on magnets, and in our tests on 54 other crystals with direct gaps over 1.2 eV, it missed the refractive index measured below the gap by 3% on average."}, "notes": ["In a magnet one shift for all transitions is crude, and those within an ion's own shell, which colour many such crystals, are missing.", "Spin–orbit coupling, which is left out, may change the gap and this spectrum.", "The onsets share the error of HSE06's gap. In our one test on a magnet of a 4d or 5d metal HSE06's gap was about 2 eV wider than the measured one, and in 44 magnetic insulators of 3d metals it missed by 0.7 eV on average.", "The remaining notes are on the crystal's structure and ground state.", "The gap in r²SCAN+U may be too narrow, but a U on Mo or W can also open a gap in a crystal that is really a metal.", "r²SCAN+U can choose the wrong magnetic order, or give one to a crystal that really has none."], "structure": {"cell": {"a": 6.018, "c": 4.458}, "sites": [["K", "1a", 0, 0, 0], ["Sn", "1b", "1/3", "2/3", 0.4632], ["Mo", "1c", "2/3", "1/3", 0.337], ["F", "3d", 0.0251, 0.5731, 0.1268], ["F", "3d", 0.3349, 0.0994, 0.5558]], "relaxed_in": "r²SCAN+U (U = 2.7 eV on Mo)", "starting_structure": "a calculated one from the Alexandria database"}, "values": {"refractive_index_at_long_wavelengths": 1.7, "electronic_permittivity": 2.9, "refractive_index_at_589_nm": 1.74, "refractive_index_at_589_nm_by_polarisation": {"across c": 1.76, "along c": 1.68}, "birefringence_at_long_wavelengths": 0.071, "birefringence_at_589_nm": 0.082, "abbe_number": 27, "onset_of_direct_absorption_at_1_per_μm_eV": 4.16, "onset_above_band_gap_eV": 0.08, "onset_of_direct_absorption_at_10_per_μm_eV": 4.82, "direct_absorption_at_589_nm_per_μm": 0, "efficiency_of_an_ideal_solar_cell_0.5_μm_thick_by_direct_absorption_percent": 0.0}, "ground_state": {"method": "r²SCAN+U", "program": "dft", "energy_above_hull_meV_per_atom": 30, "magnetic_order": "antiferromagnetic"}, "notes_on_the_results": {"notes": ["Every transition is moved down by 0.03 eV, which makes the least direct gap 4.14 eV, as in HSE06. The band gap in HSE06 is 4.08 eV, and without phonons nothing is absorbed between the two.", "The transition across r²SCAN+U's least direct gap is weak: its Kane energy 2|p|²/m is 0.24 eV, as a mean over polarisations (0.36 across c and 0.00 along c). The first transition at that point whose mean Kane energy is 1 eV or more lies 0.90 eV higher.", "Some polarisation reaches 1 per μm at 4.15 eV, and at 4.44 eV all of them do, a spread of 0.29 eV. By axis, it is first reached at 4.15 eV across c and 4.44 eV along c.", "Up to 11 eV, the mean ε₂, smoothed by 0.1 eV, has 6 peaks, of which the lowest in energy and the most prominent are 2.3 at 5.6 eV, 2.7 at 6.2 eV, 3.5 at 8.9 eV and 2.7 at 9.8 eV."]}, "run_times": {"this_property": ["HSE06 single point with band energies (18 atoms, 18 k-points, bands at 3 k-points, spin-polarised): 66 s on 16 vCPUs (Intel Xeon).", "PBEsol+U single point (18 atoms, 12 k-points, spin-polarised): 15 s on 4 vCPUs (Intel Xeon).", "HSE06 single point (18 atoms, 18 k-points, spin-polarised): 9 s on 16 vCPUs (AMD EPYC).", "r²SCAN+U single point with independent-particle optics (18 atoms, 144 k-points, 148 bands, k·p interpolation between the k-points, spin-polarised): 25 s on 16 vCPUs (AMD EPYC).", "r²SCAN+U single point with independent-particle optics (18 atoms, 144 k-points, 1 k-point for the optics, 43 empty bands, spin-polarised): 17 s on 16 vCPUs (AMD EPYC).", "Together these used 32 vCPU-minutes."]}}